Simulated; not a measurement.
{"formula": "Ba2Zn2Sb2O", "space_group": "P6_3/mmc", "property": "band gap under pressure", "method": {"name": "r²SCAN+rVV10, from cells of slightly less and more volume with the shape and atoms relaxed, at 0 K", "program": "dft", "known_error": "In our tests of r²SCAN on nine mostly stiff crystals without moments, the gap's dE/d ln V was on average 1.0 eV from the measured one and its dE/dP 7 meV per GPa, though a soft crystal's error per GPa can be many times that."}, "notes": ["The slopes leave out spin–orbit coupling, which can change them.", "The remaining notes are on the crystal's structure and ground state.", "The gap of an oxide of Zn, Cd, In or tetravalent Sn in r²SCAN+rVV10 is often half the real one.", "With spin–orbit coupling a gap in r²SCAN+rVV10 is usually too narrow, so it needn't be nearer the real one than the gap without."], "structure": {"cell": {"a": 4.578, "c": 20.086}, "sites": [["Ba", "2a", 0, 0, 0], ["Ba", "2b", 0, 0, 0.25], ["Zn", "4f", "1/3", "2/3", 0.1493], ["Sb", "4f", "1/3", "2/3", 0.6134], ["O", "2c", "1/3", "2/3", 0.25]], "relaxed_in": "r²SCAN+rVV10", "starting_structure": "a calculated one from the Open Quantum Materials Database"}, "values": {"gap_slope_with_pressure_meV_per_GPa": -21.9, "gap_slope_with_log_volume_eV": 1.14, "least_direct_gap_slope_with_log_volume_eV": -2.08, "hydrostatic_bulk_modulus_GPa": 52.1}, "ground_state": {"method": "r²SCAN+rVV10", "program": "dft", "energy_above_hull_meV_per_atom": 0, "band_gap_eV": 0.81, "band_gap_with_spin_orbit_eV": 0.61, "magnetic_order": "none"}, "notes_on_the_results": {"notes": ["With 2% less and more volume (steps of 0.02 in ln V), and the shape and atoms relaxed, the pressure changes by +1.09 and −1.00 GPa, which is a bulk modulus of 52.1 GPa. Each 1% of volume changes a by 0.29% and c by 0.43%.", "The r²SCAN+rVV10 gap changes by −23 meV when squeezed and by +22 meV when stretched, so dE/d ln V is 1.14 eV and dE/dP is −21.9 meV per GPa.", "The least direct gap changes by +39 meV when squeezed and by −45 meV when stretched, so its dE/d ln V is −2.08 eV and its dE/dP is 39.9 meV per GPa."]}, "run_times": {"this_property": ["r²SCAN+rVV10 relaxation in a fixed cell, 5 runs (14 atoms, 128 k-points): from 9 s (2 steps) to 17 s (4 steps) on 16 vCPUs (AMD EPYC), summing to 61 s.", "r²SCAN+rVV10 single point with band energies, 3 runs (14 atoms, 98 k-points, bands at 26 k-points): 10 s each on 16 vCPUs (AMD EPYC), summing to 30 s.", "Together these used 24 vCPU-minutes."]}}